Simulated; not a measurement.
{"formula": "Zn2SnGeP4", "space_group": "I-4", "property": "surface energy and band edges", "of": {"face": "(0 0 1)", "terminations": ["half a plane of P, with ZnGe at 1.32 Å beneath it as cut", "half a plane of P, with ZnSn at 1.44 Å beneath it as cut"]}, "method": {"name": "r²SCAN on a slab, with HSE06 for the band edges that are marked so", "program": "dft", "known_error": "In our tests on ten faces, ionisation energies were on average 0.4 eV off in HSE06 and 0.8 in r²SCAN, and up to 1.1 and 1.7 too low (MgO), and seven faces' affinities 0.3 and 0.4 eV off on average, and up to 0.9 and 1.2; the surface energy is untested."}, "notes": ["The band edges are the crystal's own, and leave out the face's states in the gap, which either side may hold.", "The cut leaves half of one plane on each side, and a face that ends in a whole plane can have very different values.", "The cut breaks 6.5 Zn–P (2.36 to 2.39 Å), 3.2 Ge–P (2.34 Å) and 3.2 Sn–P (2.51 Å) bonds per nm², for the two new faces together.", "The slab's two sides differ, so its energy and stress are their means, and any pair of numbers is in the order of the terminations.", "The slab is bare and stoichiometric. A learned potential (PET-OMat) chose its cut and starting positions, from which r²SCAN relaxed it, with its middle held. A reconstruction may have been missed.", "The values leave out spin–orbit coupling.", "The remaining notes are on the crystal's structure and ground state.", "The gap in r²SCAN is typically 20 to 30% too narrow, by our tests."], "values": {"mean_surface_energy_J_per_m2": 0.92, "ionisation_energy_eV": [5.6, 5.41], "electron_affinity_eV": [4.19, 4.01], "ionisation_energy_hse06_eV": [5.85, 5.66], "electron_affinity_hse06_eV": [3.96, 3.78], "empty_surface_states_below_conduction_bottom_eV": 0.57, "mean_tensile_surface_stress_averaged_over_directions_N_per_m": 1.1, "outer_atoms_move_out_from_slab_middle_A": [{"P": 0.07}, {"P": 0.01}]}, "structure": {"cell": {"a": 5.548, "c": 11.036}, "sites": [["Zn", "2a", 0, 0, 0], ["Zn", "2c", 0, 0.5, 0.25], ["Sn", "2b", 0, 0, 0.5], ["Ge", "2d", 0, 0.5, 0.75], ["P", "8g", 0.2349, 0.2417, 0.8694]], "relaxed_in": "r²SCAN", "starting_structure": "a calculated one from the Open Quantum Materials Database", "slab": {"atoms": 64, "thickness_A": 22.1, "surface_cell": {"a": 5.55, "b": 11.1, "gamma": 90.0}}}, "ground_state": {"method": "r²SCAN", "program": "dft", "energy_above_hull_meV_per_atom": 7, "magnetic_order": "none"}, "notes_on_the_results": {"notes": ["Relaxing forms new P–P bonds of 2.24 Å.", "Another cut of this face gives 1.02 J/m², as the mean of its two sides."]}, "run_times": {"this_property": ["The learned potential PET-OMat, first guess at the structure, which DFT may not use (8 atoms): 9 s on 4 vCPUs (AMD EPYC).", "The learned potential PET-OMat, screening and relaxations of candidate slabs, 3 runs (at most 128 atoms): from 64 s (1 face) to 6.0 min (14 faces) on 16 vCPUs (AMD EPYC), summing to 8.6 min.", "r²SCAN single point, 34 runs: from 11 s (48 atoms, 4 k-points, cell with vacuum) to 5.9 min (80 atoms, 50 k-points, cell with vacuum) on 16 vCPUs (AMD EPYC), summing to 38 min.", "r²SCAN single point, 8 runs: from 7 s (8 atoms, 63 k-points) to 31 s (24 atoms, 9 k-points, cell with vacuum) on 4 vCPUs (AMD EPYC), summing to 2.4 min.", "r²SCAN relaxation in a fixed cell, 14 runs (cell with vacuum): from 15 s (24 atoms, 9 k-points, 7 steps) to 4.2 min (80 atoms, 21 k-points, 6 steps) on 16 vCPUs, summing to 17 min.", "r²SCAN single point with band energies, 4 runs (cell with vacuum): from 61 s (40 atoms, 9 k-points, bands at 20 k-points) to 3.5 min (64 atoms, 18 k-points, bands at 22 k-points) on 16 vCPUs, summing to 8.3 min.", "r²SCAN single point with band energies, 2 runs (8 atoms, bands at 1 k-point): 7 s (5×5×5 k-mesh) and 7 s (4×4×4 k-mesh) on 4 vCPUs (AMD EPYC).", "HSE06 single point with band energies (8 atoms, 5×5×5 k-mesh, bands at 3 k-points): 37 s on 16 vCPUs (AMD EPYC).", "HSE06 single point, 6 runs (cell with vacuum): from 2.7 min (24 atoms, 4 k-points) to 62 min (48 atoms, 8 k-points) on 16 vCPUs (AMD EPYC), summing to 2.2 h.", "Together these used 55 vCPU-hours.", "These runs were for 7 cuts of its faces together."]}}